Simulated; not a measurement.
{"formula": "Rb2GeSe3", "space_group": "C2/m", "property": "Bader charges", "method": {"name": "r²SCAN+rVV10, with Bader's analysis of the density", "program": "our DFT code", "known_error": "In our tests on over 100 crystals, our DFT code's and VASP's mean charges of an element differed by 0.01 e in the median, and by about 0.3 e at most, in perchlorates, where our DFT code's match a calculation with all the electrons."}, "notes": ["Sites are numbered by element in the order of the structure's list, and are given only where an element's atoms differ by 0.05 e or more.", "A Bader charge is not an oxidation state: in a salt it's usually smaller, and in an alloy it also counts how the atoms share the space.", "Our own script averages the atoms' charges, and gives any maximum of the density on a bond between two like atoms of a non-metal or metalloid to those atoms.", "The remaining notes are on the crystal's structure and ground state.", "The gap in r²SCAN+rVV10 is typically 20 to 30% too narrow, by our tests."], "values": {"mean_charges_e": {"Rb": 0.82, "Ge": 1.04, "Se": -0.89}, "charges_of_unlike_sites_e": {"Se1": -0.79, "Se2": -0.95, "Se3": -0.93}, "mean_basin_volumes_Å3": {"Rb": 29.7, "Ge": 16.0, "Se": 42.0}}, "structure": {"cell": {"a": 13.769, "b": 7.11, "c": 9.937, "beta": 124.15}, "sites": [["Rb", "4i", 0.0867, 0, 0.368], ["Rb", "4i", 0.3062, 0, 0.1795], ["Ge", "4i", 0.3801, 0, 0.8129], ["Se", "4g", 0, 0.2483, 0], ["Se", "4i", 0.1986, 0, 0.7725], ["Se", "4i", 0.3898, 0, 0.5894]], "relaxed_in": "r²SCAN+rVV10", "starting_structure": "a calculated one from the Materials Project"}, "ground_state": {"method": "r²SCAN+rVV10", "program": "our DFT code", "energy_above_hull_meV_per_atom": 0, "magnetic_order": "none"}, "run_times": {"this_property": ["Our DFT code, r²SCAN+rVV10 single point with Bader charges (12 atoms, 108 k-points): 13 s on 16 vCPUs (AMD EPYC)."]}}